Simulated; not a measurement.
{"formula": "La4IrAsTe2", "space_group": "P2/m", "property": "Bader charges", "method": {"name": "r²SCAN+rVV10, with Bader's analysis of the density", "program": "our DFT code", "known_error": "In our tests on over 100 crystals, our DFT code's and VASP's mean charges of an element differed by 0.01 e in the median, and by about 0.3 e at most, in perchlorates, where our DFT code's match a calculation with all the electrons."}, "notes": ["Sites are numbered by element in the order of the structure's list, and are given only where an element's atoms differ by 0.05 e or more.", "A Bader charge is not an oxidation state: in a salt it's usually smaller, and in an alloy it also counts how the atoms share the space.", "Our own script averages the atoms' charges, and gives any maximum of the density on a bond between two like atoms of a non-metal or metalloid to those atoms.", "Electrons between the atoms, as in an electride, count as an atom's unless the density has a maximum there.", "The values leave out spin–orbit coupling."], "caution": "The crystal's structure or ground state is in some doubt; see the notes after the results.", "values": {"mean_charges_e": {"La": 1.57, "Ir": -1.99, "As": -1.72, "Te": -1.29}, "charges_of_unlike_sites_e": {"La1": 1.54, "La2": 1.6}, "mean_basin_volumes_Å3": {"La": 23.4, "Ir": 35.3, "As": 35.3, "Te": 42.7}}, "structure": {"cell": {"a": 7.602, "b": 4.371, "c": 7.868, "beta": 107.37}, "sites": [["La", "2m", 0.239, 0, 0.7905], ["La", "2n", 0.2372, 0.5, 0.22], ["Ir", "1a", 0, 0, 0], ["As", "1e", 0.5, 0.5, 0], ["Te", "1f", 0, 0.5, 0.5], ["Te", "1g", 0.5, 0, 0.5]], "relaxed_in": "r²SCAN+rVV10", "starting_structure": "a calculated one from the Alexandria database"}, "ground_state": {"method": "r²SCAN+rVV10", "program": "our DFT code", "energy_above_hull_meV_per_atom": 34, "magnetic_order": "ferromagnetic", "kind_of_order_is_decided_in_this_method": false}, "notes_on_the_results": {"notes": ["The remaining notes are on the crystal's structure and ground state.", "The magnetic order is undecided, since the lowest states are too close to rank with confidence. DFT often gives a metal weak moments that the real one lacks, so this one's may not be real."]}, "run_times": {"this_property": ["Our DFT code, r²SCAN+rVV10 single point with Bader charges (8 atoms, 384 k-points, spin-polarised): 66 s on 16 vCPUs (AMD EPYC)."]}}